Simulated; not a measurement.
{"formula": "AgBiSn2Se4", "space_group": "P2/m", "property": "band gap", "method": {"name": "HSE06, without phonons or spin–orbit coupling, but for the values that name the coupling", "program": "dft", "known_error": "In our tests HSE06 closed several narrow gaps, of up to 0.3 eV, and an optical one of 0.75 eV. A zero can also be false where the real crystal has a lower symmetry."}, "notes": ["The calculation keeps the crystal's symmetry, so it could miss a gap that needs orbitals or charges to order, or atoms to pair.", "The remaining notes are on the crystal's structure and ground state.", "r²SCAN+rVV10 puts Cu's and Ag's filled d levels too high, so such a compound's gap is typically 0.6 to 1.1 eV too narrow, and can close."], "structure": {"cell": {"a": 7.161, "b": 4.203, "c": 7.193, "beta": 109.11}, "sites": [["Ag", "1a", 0, 0, 0], ["Bi", "1f", 0, 0.5, 0.5], ["Sn", "1e", 0.5, 0.5, 0], ["Sn", "1g", 0.5, 0, 0.5], ["Se", "2m", 0.2427, 0, 0.7581], ["Se", "2n", 0.243, 0.5, 0.2423]], "relaxed_in": "r²SCAN+rVV10", "starting_structure": "a calculated one from the Alexandria database"}, "values": {"band_gap_eV": 0.0, "band_gap_with_spin_orbit_eV": 0.0}, "ground_state": {"method": "r²SCAN+rVV10", "program": "dft", "energy_above_hull_meV_per_atom": 49, "band_gap_eV": 0.0, "band_gap_with_spin_orbit_eV": 0.0, "magnetic_order": "none"}, "notes_on_the_results": {"notes": ["The valence and conduction bands overlap, by at least 0.29 eV.", "When HSE06 is made self-consistent with spin–orbit coupling, any gap is still under 0.05 eV.", "The remaining notes are on the crystal's structure and ground state.", "Spin–orbit coupling takes the ground state's density of states at the Fermi level from 0.08 to 0.11 per eV per atom."]}, "run_times": {"this_property": ["HSE06 single point with band energies (8 atoms, 80 k-points, bands at 12 k-points): 31 s on 16 vCPUs (AMD EPYC).", "HSE06 single point (8 atoms, 80 k-points): 20 s on 16 vCPUs (AMD EPYC).", "HSE06+SOC single point with band energies (8 atoms, 80 k-points, bands at 3 k-points): 4.6 min on 32 vCPUs (Intel Xeon).", "Together these used 2.7 vCPU-hours."]}}